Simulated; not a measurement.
{"formula": "Nb2OF8", "space_group": "P2/c", "property": "point defect", "of": {"defect": "Fe on Nb's site", "site_is_one_of": [["Nb", "4g", 0.036, 0.0937, 0.1538], ["Nb", "4g", 0.422, 0.2376, 0.6197]]}, "method": {"name": "r²SCAN+rVV10 supercell at one k-point, searched from several starting structures in PBEsol, corrected for its size, and set against HSE06's band edges", "program": "VASP 6.6.1, with our DFT code for the band edges and the permittivity, and pydefect 0.10.1 for the correction", "known_error": "Twenty-nine levels of Ti to Cu, nearly all in tetrahedral semiconductors, were 0.2 eV from measured ones on average, but both in gaps of over 3.5 eV were 0.8 too high; formation energies were 0.5 eV off for Schottky and Frenkel pairs, nearly all in halides, and a like calculation of neutral oxygen vacancies was 0.8 eV off."}, "notes": ["Charges from +1 to −3 were calculated, in a supercell of 88 atoms whose images lie 9.9 Å apart. There, at one mean-value k-point, away from Γ, VASP relaxed 20 defect structures with PBEsol, and then, with r²SCAN+rVV10, the best at each charge that the defect held. A relaxation stops, often at its first step in the second functional, once it is predicted to gain under 4 meV more in the first or 8 meV in the second, and that gain is counted. One that runs out of steps may have up to 50 meV left. The size correction (after Kumagai and Oba) uses a static permittivity of 5.1 to 8.0 by axis.", "Only the nearest neighbours are listed, so longer bonds may be left out.", "The remaining notes are on the crystal's structure and ground state.", "In a wide-gap oxide of Ti, V, Nb, Ta, Mo or W, the gap in r²SCAN+rVV10 is typically 0 to 15% below the measured edge of absorption, by our tests."], "caution": "Some of these results are doubtful; see the notes after them.", "structure": {"cell": {"a": 8.514, "b": 4.965, "c": 15.336, "beta": 105.94}, "sites": [["Nb", "4g", 0.036, 0.0937, 0.1538], ["Nb", "4g", 0.422, 0.2376, 0.6197], ["O", "4g", 0.2048, 0.06, 0.6277], ["F", "2e", 0, 0.8149, 0.25], ["F", "2f", 0.5, 0.9249, 0.25], ["F", "4g", 0.0197, 0.4261, 0.0987], ["F", "4g", 0.1374, 0.069, 0.9286], ["F", "4g", 0.1485, 0.2335, 0.2775], ["F", "4g", 0.3273, 0.3804, 0.5074], ["F", "4g", 0.3518, 0.5175, 0.682], ["F", "4g", 0.3656, 0.3508, 0.8595], ["F", "4g", 0.4642, 0.105, 0.081]], "relaxed_in": "r²SCAN+rVV10", "starting_structure": "a calculated one from the Materials Project"}, "values": {"stable_charges": null, "transition_levels": null}, "ground_state": {"method": "r²SCAN+rVV10", "program": "our DFT code", "energy_above_hull_meV_per_atom": 42, "magnetic_order": "none"}, "notes_on_the_results": {"notes": ["The band edges are HSE06's, by our DFT code, 6.4 eV apart. Aligned by the mean electrostatic potential, HSE06's valence-band top lies 0.87 eV below r²SCAN+rVV10's, and its conduction-band bottom 0.43 eV above r²SCAN+rVV10's, whose gap is 5.08 eV with the supercell's settings. Unless it is said below, a deep level stays put while those edges move, so its depth changes by that edge's shift.", "The defect's levels aren't settled, since at a charge of +1, 0, −1, −2 and −3 a run didn't finish or didn't settle.", "The study goes on without counting those runs of the defect, so none of the numbers below is settled. That leaves no calculated state at a charge of +1 and −3, though one there may be stable. It may lie far lower, so any formation energy below may be far too high, and any charge beyond those that were calculated is a guess. As the Fermi level rises through the gap, the defect's charge goes from 0 to −1, then −2. (0/−1) lies 3.24 eV above the valence-band top and 3.14 eV below the conduction-band bottom. (−1/−2) lies 4.15 eV above the valence-band top and 2.23 eV below the conduction-band bottom.", "At a charge of −2, with five unpaired electrons and 85% of the atoms' spin on one Fe, it has 4 F at 1.80 to 2.12 Å and 1 O at 1.84 Å, where Nb had 1 O at 1.77 Å and 5 F at 1.84 to 2.23 Å (of which 1 F is now 2.95 Å away), and lies 0.3 Å off the site. At a charge of −1, with four unpaired electrons and 84% of the atoms' spin on one Fe, it has 1 O at 1.71 Å and 4 F at 1.75 to 1.95 Å, where Nb had 1 O at 1.77 Å and 4 F at 1.84 to 2.11 Å (of which 1 F is now 2.57 Å away). At a charge of 0, with three unpaired electrons and 74% of the atoms' spin on one Fe, it has 1 O at 1.65 Å and 5 F at 1.72 to 1.98 Å, where Nb had 1 O at 1.77 Å and 4 F at 1.84 to 2.11 Å.", "Formation energy, not settled: 2.85 eV with the Fermi level in mid-gap (2.85 eV at the valence-band top and −2.52 eV at the conduction-band bottom), under the conditions of growth that favour the defect most, with chemical potentials, counted from the elements at 0 K, of −3.34 eV for Fe and −8.12 eV for Nb, in equilibrium with O₂ gas at 1000 K and 1 bar, solid NbOF₃ from our own calculations and solid FeF₃ from the Materials Project. Where the energy is below zero, the defect would form until it had moved the Fermi level. These energies put the crystal 42 meV per atom above its competing phases of other formulas, so it is taken as level with them, which narrows the chemical potentials' range or fixes them.", "At a charge of −1 the defect can capture a hole from the valence-band top, which frees 3.24 eV. Its luminescence isn't settled, since its levels aren't, so these numbers are only for information. The atoms then move, by 5.0 amu^½ Å in mass-weighted distance, and give 1.56 eV to phonons, so the emission peaks at 1.67 eV. Of that relaxation, 0.38 eV is the correction for the cell's size, mostly for the ions' polarisation beyond it. The motion and its forces are only those within the cell. By the forces that set off that motion, the phonons' mean energy is 50 meV, and so the Huang–Rhys factor is 31. That makes the band 0.66 eV wide at half its height in the cold, and 0.76 eV at 300 K. The two states' parabolas cross 0.45 eV up, which is the classical barrier to capture without light. Any error in HSE06's gap passes into these energies.", "At a charge of +1, 0, −1, −2 and −3 at least one starting structure didn't settle, or rearranged the whole cell, and is left out. It didn't settle on every site, so a lower one may have been missed. Where Fe has a partly filled d or f shell, its levels are less sure, since r²SCAN misplaces such a shell.", "The remaining notes are on the crystal's structure and ground state.", "The crystal's relaxation moved far from the starting structure."]}, "run_times": {"this_property": ["Our DFT code, r²SCAN single point (44 atoms, 18 k-points): 27 s on 4 vCPUs (Intel Xeon 6975P-C).", "Our DFT code, r²SCAN single point (44 atoms, 64 k-points): 20 s on 16 vCPUs (AMD EPYC).", "Our DFT code, r²SCAN single point with band energies, 4 runs (44 atoms): from 12 s (18 k-points, bands at 11 k-points) to 29 s (18 k-points, bands at 60 k-points) on 16 vCPUs, summing to 83 s.", "Our DFT code, HSE06 single point with band energies (44 atoms, 8 k-points, bands at 2 k-points): 2.2 min on 16 vCPUs (AMD EPYC).", "Our DFT code, r²SCAN DFPT Γ-point phonons, permittivity and Born charges with their ground state (44 atoms, 18 k-points, further k-points of its own for the field's response): 3.5 min on 16 vCPUs (Intel Xeon).", "pydefect, finite-size charge corrections, 8 runs: 2 to 3 s each on 4 vCPUs, summing to 18 s.", "Its runs, timed or not, include those on the perfect crystal, and any on an element, but not those behind its hull of competing phases."]}}